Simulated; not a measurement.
{"formula": "Ag5Br2F5", "space_group": "P-1", "property": "band gap", "method": {"name": "HSE06, without phonons or spin–orbit coupling", "program": "dft", "known_error": "We have no test on such magnets, and in our tests on 44 magnetic insulators of 3d metals HSE06 missed the measured gap by 0.7 eV on average."}, "notes": ["Whether the gap is direct is judged in the zone of the magnetic cell, which is twice as large as the crystal's primitive cell and folds its bands.", "The remaining notes are on the crystal's structure and ground state.", "r²SCAN can choose the wrong magnetic order, or give one to a crystal that really has none."], "caution": "The crystal's structure or ground state is in some doubt; see the notes after the results.", "structure": {"cell": {"a": 3.681, "b": 5.66, "c": 10.65, "alpha": 102.78, "beta": 100.78, "gamma": 82.27}, "sites": [["Ag", "1a", 0, 0, 0], ["Ag", "2i", 0.1828, 0.4741, 0.8276], ["Ag", "2i", 0.3141, 0.2358, 0.4396], ["Br", "2i", 0.2516, 0.9046, 0.2267], ["F", "1b", 0, 0, 0.5], ["F", "2i", 0.3307, 0.3094, 0.0552], ["F", "2i", 0.328, 0.5352, 0.6196]], "relaxed_in": "r²SCAN", "starting_structure": "a calculated one from the Alexandria database"}, "values": {"band_gap_eV": 0.55, "gap_type": "direct", "least_direct_gap_eV": 0.55, "sizes_of_the_largest_moments_within_atomic_spheres_μB": {"Ag": 0.37, "F": 0.15}}, "ground_state": {"method": "r²SCAN", "program": "dft", "energy_above_hull_meV_per_atom": 29, "band_gap_eV": 0.13, "magnetic_order": "antiferromagnetic"}, "notes_on_the_results": {"notes": ["The remaining notes are on the crystal's structure and ground state.", "The crystal's relaxation moved far from the starting structure."]}, "run_times": {"this_property": ["HSE06 single point with band energies, 2 runs (24 atoms, 20 k-points, spin-polarised): 2.3 min (bands at 7 k-points) and 2.6 min (bands at 12 k-points) on 16 vCPUs (Intel Xeon).", "PBEsol+U single point (24 atoms, 8 k-points, spin-polarised): 19 s on 4 vCPUs (Intel Xeon).", "HSE06 single point (24 atoms, 20 k-points, spin-polarised): 76 s on 16 vCPUs (Intel Xeon).", "Together these used 1.7 vCPU-hours."]}}